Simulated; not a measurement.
{"formula": "NaCo2CrF8", "space_group": "Cmmm", "property": "refractive index and optical absorption", "method": {"name": "r²SCAN+U by independent particles, moved to HSE06's gap, without excitons, local fields, phonons or spin–orbit coupling", "program": "dft", "known_error": "We have no test on magnets, and in our tests on 54 other crystals with direct gaps over 1.2 eV, it missed the refractive index measured below the gap by 3% on average."}, "notes": ["In a magnet one shift for all transitions is crude, and those within an ion's own shell, which colour many such crystals, are missing.", "The onsets share the error of HSE06's gap. In our tests on 44 magnetic insulators of 3d metals, HSE06 missed the measured gap, mostly an edge of absorption, by 0.7 eV on average, and was usually too wide.", "The remaining notes are on the crystal's structure and ground state.", "In our tests on five chlorides and bromides, the gap in r²SCAN with a U was up to 1.5 eV too narrow. We have tested no fluoride, whose gap may be several eV too narrow.", "r²SCAN+U can choose the wrong magnetic order, or give one to a crystal that really has none."], "caution": "The crystal's structure or ground state is in some doubt; see the notes after the results.", "structure": {"cell": {"a": 6.671, "b": 6.698, "c": 6.404}, "sites": [["Na", "2a", 0, 0, 0], ["Co", "4l", 0, 0.5, 0.2488], ["Cr", "2d", 0, 0, 0.5], ["F", "4i", 0, 0.3175, 0], ["F", "4j", 0, 0.2921, 0.5], ["F", "8o", 0.1968, 0, 0.2837]], "relaxed_in": "r²SCAN+U (U = 2.3 eV on Co and 1 eV on Cr)", "starting_structure": "a calculated one from the Alexandria database"}, "values": {"refractive_index_at_long_wavelengths": 1.53, "electronic_permittivity": 2.35, "refractive_index_at_589_nm": 1.55, "refractive_index_at_589_nm_by_polarisation": {"along a": 1.55, "along b": 1.53, "along c": 1.56}, "birefringence_at_long_wavelengths": 0.034, "birefringence_at_589_nm": 0.036, "abbe_number": 51, "onset_of_direct_absorption_at_1_per_μm_eV": 4.41, "onset_above_band_gap_eV": 0.3, "onset_of_direct_absorption_at_10_per_μm_eV": 6.44, "direct_absorption_at_589_nm_per_μm": 0, "efficiency_of_an_ideal_solar_cell_0.5_μm_thick_by_direct_absorption_percent": 0.0}, "ground_state": {"method": "r²SCAN+U", "program": "dft", "energy_above_hull_meV_per_atom": 24, "magnetic_order": "antiferromagnetic", "kind_of_order_is_decided_in_this_method": false}, "notes_on_the_results": {"notes": ["Every transition is moved up by 1.08 eV, which makes the least direct gap 4.13 eV, as in HSE06. That is also its band gap, to within 0.02 eV.", "The transition across r²SCAN+U's least direct gap is weak: its Kane energy 2|p|²/m is 0.01 eV, as a mean over polarisations (0.04 along a, 0.00 along b and 0.00 along c). No transition at that point up to 3.0 eV higher has a mean Kane energy of 1 eV.", "Some polarisation reaches 1 per μm at 4.38 eV, and each has done so by 4.60 eV. But they don't all reach it at once until 4.81 eV. By axis, it is first reached at 4.58 eV along a, 4.60 eV along b and 4.38 eV along c.", "Up to 11 eV, the mean ε₂, smoothed by 0.1 eV, has peaks of 0.23 at 4.8 eV, 1.2 at 7.4 eV and 2.5 at 9.0 eV.", "The remaining notes are on the crystal's structure and ground state.", "The magnetic order is undecided, since the lowest states are too close to rank with confidence.", "The gap depends on the order: in r²SCAN+U and on the same k-points, another state, with a net moment of 3.0 μB per formula unit, has a gap that is 0.15 eV wider."]}, "run_times": {"this_property": ["HSE06 single point with band energies (24 atoms, 30 k-points, bands at 4 k-points, spin-polarised): 95 s on 16 vCPUs (Intel Xeon).", "r²SCAN+U single point with independent-particle optics (24 atoms, 128 k-points, 208 bands, k·p interpolation between the k-points, spin-polarised): 1.8 min on 16 vCPUs (Intel Xeon).", "r²SCAN+U single point with independent-particle optics (24 atoms, 128 k-points, 1 k-point for the optics, 66 empty bands, spin-polarised): 72 s on 16 vCPUs (Intel Xeon).", "Together these used 74 vCPU-minutes."]}}